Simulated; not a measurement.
{"formula": "TiV3B4", "space_group": "Pmm2", "property": "relaxed structure and formation energy", "method": {"name": "r²SCAN", "program": "dft", "known_error": "On alloys and other crystals with few anions or none in our tests, it missed measured formation enthalpies by 0.05 eV per atom and volumes by 1.5% on average. Its competing phases and elements may have used any of our builds. Put on one zero, their energies agreed within 0.13 meV per atom in nine of ten, but about one magnetic run in fifty ended in another state."}, "notes": ["A learned potential took the relaxation's first steps, and DFT finished it. No distortion of lower symmetry was looked for, except any that an order of spins or orbitals brings, so the crystal may be unstable against one.", "The hull is built from a list of measured and predicted phases of these elements, in the same method. Most of those were relaxed by a learned potential and then loosely by DFT, which in a few left the potential's cell as it was.", "In our tests the cohesive energies of 22 transition metals missed by 0.4 eV per atom on average, and a compound carries its elements' errors in proportion.", "The states at the Fermi level are averaged over about 0.1 eV.", "A label such as V1 counts that element's sites, in the structure's order.", "The formation energy is relative to ω-Ti (lower in r²SCAN than its usual form), bcc V and α-rhombohedral B.", "Our list of phases has no other structure of this formula, so none was compared."], "structure": {"cell": {"a": 2.982, "b": 3.072, "c": 8.151}, "sites": [["Ti", "1a", 0, 0, 0], ["V", "1b", 0, 0.5, 0.4979], ["V", "1c", 0.5, 0, 0.7003], ["V", "1d", 0.5, 0.5, 0.21], ["B", "1a", 0, 0, 0.2925], ["B", "1b", 0, 0.5, 0.7833], ["B", "1c", 0.5, 0, 0.4149], ["B", "1d", 0.5, 0.5, 0.9032]], "relaxed_in": "r²SCAN", "before_relaxation": {"source": "a guess, made by putting other elements into another crystal's structure, and relaxing or resizing it with learned potentials", "space_group": "Pmm2", "cell": {"a": 2.977, "b": 3.086, "c": 8.156}, "sites": [["Ti", "1a", 0, 0, 0], ["V", "1b", 0, 0.5, 0.4979], ["V", "1c", 0.5, 0, 0.6992], ["V", "1d", 0.5, 0.5, 0.2099], ["B", "1a", 0, 0, 0.2924], ["B", "1b", 0, 0.5, 0.7828], ["B", "1c", 0.5, 0, 0.4151], ["B", "1d", 0.5, 0.5, 0.9032]]}}, "values": {"formation_energy_eV_per_atom": -0.906, "energy_above_hull_meV_per_atom": 10, "cohesive_energy_eV_per_atom": 6.34, "band_gap_eV": 0.0, "states_at_fermi_level_per_eV_per_atom": 0.3, "unenhanced_sommerfeld_coefficient_mJ_per_K2_per_mol_of_atoms": 0.71, "density_g_per_cm3": 5.42, "volume_Å3_per_atom": 9.34, "magnetic_order": "none", "dimensions_of_bonding": 3, "is_polar": true, "nearest_neighbours_Å": {"B–B": 1.78, "V–B": 2.24, "Ti–B": 2.28}, "neighbours": {"Ti": "7 B (4 at 2.28, 2 at 2.34 and 1 at 2.38 Å), 6 V (4 at 2.74 and 2 at 2.86 Å) and 4 Ti (2 at 2.98 and 2 at 3.07 Å)", "V1": "7 B (4 at 2.25, 2 at 2.27 and 1 at 2.33 Å) and 10 V at 2.70 to 3.07 Å", "V2": "7 B (4 at 2.25, 2 at 2.26 and 1 at 2.33 Å), 8 V (4 at 2.70, 2 at 2.98 and 2 at 3.07 Å) and 2 Ti at 2.86 Å", "V3": "7 B (4 at 2.24, 2 at 2.27 and 1 at 2.50 Å), 4 Ti at 2.74 Å and 6 V (2 at 2.78, 2 at 2.98 and 2 at 3.07 Å)", "B1": "2 B at 1.79 Å (112° apart), 6 V (4 at 2.24 and 2 at 2.27 Å) and 1 Ti at 2.38 Å", "B2": "2 B at 1.78 Å (113° apart), 5 V (4 at 2.25 and 1 at 2.33 Å) and 2 Ti at 2.34 Å", "B3": "2 B at 1.79 Å (112° apart) and 7 V (4 at 2.25, 2 at 2.27 and 1 at 2.33 Å)", "B4": "2 B at 1.78 Å (113° apart), 3 V (2 at 2.26 and 1 at 2.50 Å) and 4 Ti at 2.28 Å"}, "lowest_mixture_of_other_formulas": [{"formula": "V3B2", "space_group": "P4/mbm", "share_of_atoms": 0.625, "formation_energy_eV_per_atom": -0.796, "structure_is_from": "the Materials Project"}, {"formula": "TiB2", "space_group": "P6/mmm", "share_of_atoms": 0.375, "formation_energy_eV_per_atom": -1.115, "structure_is_from": "the Materials Project"}], "energy_above_that_mixture_meV_per_atom": 10}, "notes_on_the_results": {"notes": ["The relaxed crystal is itself among the listed phases, one built by analogy with a form of TiTa₃B₄.", "No lower state came from starting with parallel spins."]}, "run_times": {"relaxation_and_ground_state": ["The learned potential PET-OMat, first guess at the structure, which DFT may not use (8 atoms): 11 s on 4 vCPUs (AMD EPYC).", "r²SCAN single point, 5 runs (8 atoms): from 8 s (384 k-points, light settings) to 19 s (1,170 k-points) on 4 vCPUs (AMD EPYC), summing to 66 s.", "r²SCAN relaxation (8 atoms, 486 k-points, 5 steps): 10 s on 16 vCPUs (AMD EPYC).", "r²SCAN single point with band energies (8 atoms, 616 k-points, bands at 478 k-points): 11 s on 16 vCPUs (AMD EPYC).", "Together these used 11 vCPU-minutes."]}}